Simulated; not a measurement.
{"material": "Fm-3m YSb(100) on I4₁/amd Sn(100)", "family": "joints between two conductors", "design": {"substrate": "Sn", "film": "YSb", "fit": 1}, "method": "One abrupt interface between two stoichiometric slabs in vacuum, at 0 K, with the film strained to the substrate. Indices are on the axes of each space group's standard setting. Each crystal was relaxed beforehand in r²SCAN+rVV10 in VASP. The learned potential PET-MAD ranked its faces and endings, and with D3 chose the arrangement, and but for magnetic metals and some other magnets set the film's thinning and inner displacements and each slab's far face, which DFT holds as they are. r²SCAN+rVV10 in our DFT code (PAW, 480 eV, dipole correction) relaxed up to 6 Å on each side of the interface, and the same atoms of each slab alone, for up to three pairs of endings. The values are those of the pair with the highest work of separation less the cost of its two cuts, which is the potential's less what the bare slabs gain in DFT.", "check_against_measurements": {"summary": "The works were compared with published values for 30 pairs. The 6 pairs of solid elements, whose values rest on estimated surface energies, were 0.27 J/m² off (root mean square), but the 24 of a metal on a carbide, nitride or boride, mostly measured as liquid drops and then raised by 28% (the median by which the solid metals' calculated surface energies exceed their liquids' measured surface tensions), were 1.3 J/m² too high on average, and their differences hardly beat predicting none (1.15 against 1.26 J/m²). The work functions of 41 faces, nearly all of elements, were 0.31 eV off, and 0.11 eV too low on average. Works between other compounds, and the distance, are unchecked. About a fifth of the library was added after this comparison: most of its magnets, ordered alloys and semimetals, every crystal of over 24 atoms, and those with Pr, Nd or a noble gas.", "properties": {"work of separation": {"bar": "missed, with an error in a change of 1.18 J/m², against a bar of 0.45 and 1.44 for predicting no change", "least_change_taken_as_resolved": "1.45 J/m²"}, "contact potential": {"bar": "missed, with an error in a change of 0.41 eV, against a bar of 0.30 and 0.82 for predicting no change", "least_change_taken_as_resolved": "0.45 eV"}}}, "warnings": ["Nothing tests how far the two crystals would react in time, or whether this interface could be grown. Other faces, endings or oxygen contents can give very different values."], "caution": "Some of these results are doubtful; see the notes after them.", "substrate": {"formula": "Sn", "space_group": "I4_1/amd", "lattice_lengths_A": [5.836, 5.836, 3.185], "face": "(100)", "cells_in_the_ending": 1, "outer_planes_before_relaxing": "Sn₂, Sn₂ at 2.9 Å", "bare_work_function_eV": 4.07}, "film": {"formula": "YSb", "space_group": "Fm-3m", "lattice_lengths_A": [6.192, 6.192, 6.192], "face": "(100)", "cells_in_the_ending": 1, "outer_planes_before_relaxing": "YSb, YSb at 3.1 Å", "on_the_relaxed_bare_face": "each element's outermost atom lies at a depth of 0.0 Å for Sb and 0.2 Å for Y", "note": "The lattice lengths are the unstrained crystal's, and the bare levels the strained film's.", "bare_work_function_eV": 4.07}, "fit": "6 cells of YSb(100) on 6 of Sn(100), with [03-1] along [001], in 111.5 Å² and 96 atoms; the film is strained by +1.4% and −4.3% in the plane and +0.5% along its normal", "values": {"work_of_separation_J_per_m2": 0.75, "shortest_distance_across_A": 3.08, "contact_potential_eV": 0.0}, "standard_errors": {}, "definitions": {"work_of_separation_J_per_m2": "The energy to part the interface into two relaxed slabs, with the film still strained.", "shortest_distance_across_A": "The shortest distance between an atom of the substrate and one of the film.", "contact_potential_eV": "The film's work function less the substrate's, on the bare faces that join."}, "search": ["the learned potential PET-MAD, with D3's dispersion, relaxed 32 placings, and has a work of separation of 0.81 J/m² for this one", "Sn ends, before relaxing and in one cell of its face, in Sn₂, Sn₂ at 2.9 Å", "YSb ends, before relaxing and in one cell of its face, in YSb, YSb at 3.1 Å"], "other_endings": [], "bonding": "shortest distance across 3.08 Å (Sb–Sn, the film's atom first); contacts within 1.17 times their covalent radii and 0.7 Å of both atoms' shortest: Sb–Sn 3.6 per nm² at 3.08–3.13 Å, Y–Sn 9.0 per nm² at 3.37–3.69 Å", "structure": {"cell_A": [[-9.556, 0.0, 0.0], [-3.185, -11.673, 0.0], [0.0, 0.0, 34.56]], "symbols": "Sn Sn Sn Sn Sn Sn Sn Sn Sn Sn Sn Sn Sn Sn Sn Sn Sn Sn Sn Sn Sn Sn Sn Sn Sn Sn Sn Sn Sn Sn Sn Sn Sn Sn Sn Sn Sn Sn Sn Sn Sn Sn Sn Sn Sn Sn Sn Sn Y Sb Y Sb Y Sb Y Sb Y Sb Y Sb Y Sb Y Sb Y Sb Y Sb Y Sb Y Sb Y Sb Y Sb Y Sb Y Sb Y Sb Y Sb Y Sb Y Sb Y Sb Y Sb Y Sb Y Sb", "substrate_atoms": 48, "positions_from_the_learned_potential_A": [[-6.81, -2.91, 6.83], [-9.99, -5.83, 6.86], [-8.61, -5.84, 9.58], [-8.13, -2.92, 9.57], [-6.96, -2.91, 12.42], [-9.74, -5.84, 12.51], [-8.65, -5.82, 15.27], [-8.04, -2.95, 15.37], [-3.62, -2.91, 6.83], [-6.81, -5.83, 6.86], [-5.42, -5.84, 9.58], [-4.95, -2.92, 9.57], [-3.78, -2.93, 12.52], [-6.56, -5.83, 12.47], [-5.42, -5.89, 15.27], [-4.9, -2.9, 15.36], [-6.81, -8.75, 6.83], [-9.99, -11.67, 6.86], [-5.42, -0.0, 9.58], [-8.13, -8.76, 9.57], [-6.98, -8.76, 12.45], [-9.77, -11.66, 12.55], [-5.42, -0.03, 15.38], [-8.08, -8.71, 15.26], [-9.99, -2.91, 6.83], [-3.62, -5.83, 6.86], [-2.24, -5.84, 9.58], [-1.76, -2.92, 9.57], [-10.13, -2.92, 12.41], [-3.35, -5.85, 12.47], [-2.19, -5.81, 15.41], [-1.72, -2.88, 15.16], [-3.62, -8.75, 6.83], [-6.81, -11.67, 6.86], [-2.24, -0.0, 9.58], [-4.95, -8.76, 9.57], [-3.8, -8.76, 12.5], [-3.41, -0.01, 12.44], [-5.47, -11.64, 15.36], [-4.84, -8.77, 15.27], [-9.99, -8.75, 6.83], [-3.62, -11.67, 6.86], [-8.61, -0.0, 9.58], [-11.32, -8.76, 9.57], [-10.2, -8.75, 12.45], [-0.23, -0.0, 12.43], [-8.59, -0.03, 15.16], [-11.29, -8.77, 15.41], [-8.88, -3.41, 27.46], [-8.08, -0.49, 27.73], [-8.08, -0.49, 24.54], [-8.87, -3.41, 24.46], [-8.85, -3.4, 21.41], [-8.08, -0.47, 21.43], [-8.05, -0.51, 18.35], [-8.92, -3.41, 18.3], [-3.04, -5.36, 27.46], [-2.24, -2.44, 27.73], [-2.24, -2.44, 24.54], [-3.03, -5.36, 24.46], [-3.03, -5.36, 21.41], [-2.23, -2.45, 21.44], [-2.27, -2.42, 18.36], [-3.04, -5.35, 18.29], [-6.75, -7.3, 27.46], [-5.95, -4.38, 27.73], [-5.95, -4.38, 24.54], [-6.75, -7.3, 24.46], [-6.75, -7.3, 21.4], [-5.94, -4.38, 21.4], [-5.98, -4.38, 18.26], [-6.75, -7.3, 18.32], [-10.47, -9.25, 27.46], [-9.67, -6.33, 27.73], [-9.67, -6.33, 24.54], [-10.47, -9.25, 24.46], [-10.47, -9.23, 21.4], [-9.66, -6.31, 21.45], [-9.66, -6.34, 18.39], [-10.46, -9.25, 18.29], [-4.63, -11.19, 27.46], [-3.83, -8.28, 27.73], [-3.83, -8.28, 24.54], [-4.63, -11.19, 24.46], [-4.64, -11.2, 21.4], [-3.83, -8.28, 21.45], [-3.84, -8.26, 18.4], [-4.58, -11.19, 18.3], [-5.16, -1.47, 27.46], [-7.55, -10.22, 27.73], [-7.55, -10.22, 24.54], [-5.16, -1.46, 24.46], [-5.16, -1.46, 21.41], [-7.56, -10.22, 21.4], [-7.51, -10.22, 18.26], [-5.16, -1.46, 18.34]], "relaxed_positions_A": [[-6.81, -2.91, 6.83], [-9.99, -5.83, 6.86], [-8.61, -5.84, 9.58], [-8.13, -2.92, 9.57], [-6.97, -2.92, 12.47], [-9.73, -5.85, 12.53], [-8.57, -5.83, 15.26], [-8.18, -2.92, 15.36], [-3.62, -2.91, 6.83], [-6.81, -5.83, 6.86], [-5.42, -5.84, 9.58], [-4.95, -2.92, 9.57], [-3.83, -2.93, 12.53], [-6.5, -5.83, 12.48], [-5.39, -5.89, 15.25], [-5.08, -2.92, 15.34], [-6.81, -8.75, 6.83], [-9.99, -11.67, 6.86], [-5.42, -0.0, 9.58], [-8.13, -8.76, 9.57], [-7.07, -8.76, 12.47], [-9.72, -11.66, 12.56], [-5.2, -0.01, 15.35], [-8.09, -8.7, 15.27], [-9.99, -2.91, 6.83], [-3.62, -5.83, 6.86], [-2.24, -5.84, 9.58], [-1.76, -2.92, 9.57], [-10.11, -2.92, 12.42], [-3.3, -5.83, 12.48], [-2.11, -5.81, 15.44], [-1.78, -2.9, 15.11], [-3.62, -8.75, 6.83], [-6.81, -11.67, 6.86], [-2.24, -0.0, 9.58], [-4.95, -8.76, 9.57], [-3.82, -8.74, 12.52], [-3.4, 0.01, 12.48], [-5.29, -11.67, 15.36], [-4.9, -8.76, 15.27], [-9.99, -8.75, 6.83], [-3.62, -11.67, 6.86], [-8.61, -0.0, 9.58], [-11.32, -8.76, 9.57], [-10.26, -8.76, 12.44], [-0.26, 0.0, 12.44], [-8.5, -0.01, 15.1], [-11.36, -8.78, 15.42], [-8.88, -3.4, 27.55], [-8.08, -0.48, 27.82], [-8.08, -0.48, 24.63], [-8.87, -3.4, 24.55], [-8.86, -3.39, 21.48], [-8.08, -0.47, 21.5], [-8.06, -0.49, 18.43], [-8.89, -3.39, 18.37], [-3.04, -5.34, 27.55], [-2.24, -2.43, 27.82], [-2.24, -2.43, 24.63], [-3.03, -5.34, 24.55], [-3.03, -5.35, 21.48], [-2.23, -2.44, 21.5], [-2.25, -2.42, 18.42], [-3.02, -5.34, 18.34], [-6.75, -7.29, 27.55], [-5.95, -4.37, 27.82], [-5.95, -4.37, 24.63], [-6.75, -7.29, 24.55], [-6.75, -7.29, 21.47], [-5.94, -4.37, 21.48], [-5.97, -4.37, 18.35], [-6.75, -7.28, 18.39], [-10.47, -9.24, 27.55], [-9.67, -6.32, 27.82], [-9.67, -6.32, 24.63], [-10.46, -9.23, 24.55], [-10.47, -9.23, 21.48], [-9.67, -6.31, 21.52], [-9.65, -6.33, 18.46], [-10.48, -9.24, 18.34], [-4.63, -11.18, 27.55], [-3.83, -8.26, 27.82], [-3.83, -8.26, 24.63], [-4.63, -11.18, 24.55], [-4.64, -11.19, 21.48], [-3.83, -8.27, 21.52], [-3.84, -8.25, 18.46], [-4.61, -11.19, 18.37], [-5.16, -1.45, 27.55], [-7.55, -10.21, 27.82], [-7.54, -10.21, 24.63], [-5.16, -1.45, 24.55], [-5.16, -1.45, 21.48], [-7.55, -10.21, 21.49], [-7.53, -10.2, 18.36], [-5.16, -1.44, 18.39]], "largest_force_eV_per_A": 0.043}, "notes_on_the_results": {"warnings": ["YSb has few states at its Fermi level, which its faces, strain or doping can therefore move, and it's calculated without spin–orbit coupling."]}, "run_times": ["structure search with the learned potential PET-MAD and D3 (96 atoms): 71 s on 16 vCPUs (AMD EPYC).", "r²SCAN+rVV10 relaxation of a slab in our DFT code, 3 runs (48 to 96 atoms): 74 to 175 s each on 16 vCPUs (AMD EPYC, Intel Xeon).", "r²SCAN+rVV10 single point of a slab in our DFT code (96 atoms): 235 s on 60 vCPUs (AMD EPYC).", "r²SCAN+rVV10 single point of a slab in our DFT code, 2 runs (48 atoms): 115 to 137 s each on 16 vCPUs (Intel Xeon)."]}